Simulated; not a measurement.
{"formula": "C14H14Cl2N4Zn", "space_group": "P2_1", "property": "point defect", "of": {"defect": "H vacancy", "site": ["H", "2a", 0.353, 0.9025, 0.8636]}, "method": {"name": "r²SCAN+rVV10 supercell at one k-point, searched from several starting structures in PBEsol, corrected for its size, and set against HSE06's band edges", "program": "VASP 6.6.1, with our DFT code for the band edges and the permittivity, and pydefect 0.10.1 for the correction"}, "notes": ["The remaining notes are on the crystal's structure and ground state.", "The gap in r²SCAN+rVV10 is typically 20 to 30% too narrow, by our tests."], "caution": "Some of these results are doubtful; see the notes after them.", "values": {"host_band_gap_eV": 5.28, "stable_charges": [1, 0, -1], "further_charges_may_be_stable": true, "transition_levels": [{"charges": "+1/0", "above_valence_band_eV": 2.43, "below_conduction_band_eV": 2.85}, {"charges": "0/-1", "above_valence_band_eV": 3.16, "below_conduction_band_eV": 2.12}], "formation_energy_with_fermi_level_at_valence_band_top_eV": {"+1": 0.27, "0": 2.7, "-1": 5.86}, "formation_energy_with_fermi_level_in_mid_gap_eV": 2.7, "growth_for_these_energies": {"chemical_potentials_from_elements_at_0_K_eV": {"H": -0.32}, "in_equilibrium_with": ["the phases into which the crystal would decompose, in its place", "elemental C", "solid CH₄ from the Materials Project", "solid NH₄Cl from the Materials Project", "solid Zn₂(NH₃)₂(NH₂)₃Cl from OQMD", "solid Zn(NH₃)₂Cl₂ (structure by analogy)"]}, "unpaired_electrons": {"+1": 0, "0": 1, "-1": 0}}, "structure": {"cell": {"a": 7.494, "b": 10.89, "c": 8.915, "beta": 96.53}, "sites": [["Zn", "2a", 0.1918, -0.0004, 0.2996], ["C", "2a", 0.0547, 0.279, 0.7532], ["C", "2a", 0.1445, 0.4775, 0.231], ["C", "2a", 0.1459, 0.5524, 0.9638], ["C", "2a", 0.1966, 0.489, 0.3849], ["C", "2a", 0.1981, 0.2351, 0.8521], ["C", "2a", 0.2101, 0.5586, 0.1296], ["C", "2a", 0.2469, 0.3323, 0.9476], ["C", "2a", 0.2565, 0.9563, 0.6284], ["C", "2a", 0.3122, 0.5824, 0.439], ["C", "2a", 0.3273, 0.6519, 0.1844], ["C", "2a", 0.3567, 0.8917, 0.7437], ["C", "2a", 0.3773, 0.6649, 0.3389], ["C", "2a", 0.4642, 0.814, 0.6701], ["C", "2a", 0.4993, 0.7681, 0.3993], ["N", "2a", 0.0173, 0.3952, 0.7871], ["N", "2a", 0.1361, 0.4266, 0.9069], ["N", "2a", 0.2977, 0.9198, 0.4933], ["N", "2a", 0.4265, 0.8333, 0.521], ["H", "2a", 0.0234, 0.7336, 0.3399], ["H", "2a", 0.0103, 0.5907, 0.9422], ["H", "2a", 0.0536, 0.404, 0.1908], ["H", "2a", 0.1459, 0.4246, 0.4624], ["H", "2a", 0.1576, 0.0275, 0.6334], ["H", "2a", 0.2329, 0.6058, 0.898], ["H", "2a", 0.2588, 0.1453, 0.8568], ["H", "2a", 0.3498, 0.5916, 0.5597], ["H", "2a", 0.353, 0.9025, 0.8636], ["H", "2a", 0.3508, 0.3415, 0.0406], ["H", "2a", 0.3772, 0.7167, 0.1064], ["H", "2a", 0.3694, 0.2335, 0.5529], ["H", "2a", 0.4352, 0.2473, 0.2887], ["H", "2a", 0.4805, 0.3343, 0.689], ["Cl", "2a", 0.0778, 0.1775, 0.3696], ["Cl", "2a", 0.3943, 0.0206, 0.1349]], "relaxed_in": "r²SCAN+rVV10", "starting_structure": "a measured one from the Crystallography Open Database"}, "ground_state": {"method": "r²SCAN+rVV10", "program": "our DFT code", "energy_above_hull_meV_per_atom": 222, "magnetic_order": "none"}, "notes_on_the_results": {"notes": ["Charges from +3 to −1 were calculated, in a supercell of 140 atoms whose images lie 11.0 Å apart. There, at one mean-value k-point, away from Γ, VASP relaxed eleven defect structures with PBEsol, and then, with r²SCAN+rVV10, the best at each charge that the defect held. A relaxation stops, often at its first step in the second functional, once it is predicted to gain under 4 meV more in the first or 8 meV in the second, and that gain is counted. One that runs out of steps may have up to 50 meV left. The size correction (after Kumagai and Oba) uses a static permittivity of 3.5 to 4.1 by axis. Of three sites it is on the one that is lowest at a charge of +1, by 0.45 and 0.48 eV in PBEsol. Its other charges were started only there, and on another site its levels may differ. Of the 14 sites that H has, only three were calculated.", "Aligned by the mean electrostatic potential, HSE06's valence-band top lies 0.41 eV below r²SCAN+rVV10's, and its conduction-band bottom 0.42 eV above r²SCAN+rVV10's, whose gap is 4.45 eV with the supercell's settings. Unless it is said below, a deep level stays put while those edges move, so its depth changes by that edge's shift.", "At a charge of +1, one Cl atom nearby moves 2.2 Å, into the empty site, and then has 1 C at 1.71 Å. At a charge of 0, with one unpaired electron and 82% of the atoms' spin on one C, its nearest C (at first 1.08 Å away) moves about 0.05 Å outwards. At a charge of −1, its nearest C (at first 1.08 Å away) moves about 0.1 Å inwards.", "By these energies the crystal can't form from Cl₂, H₂ and N₂ at 1000 K and 1 bar (−1.20 eV for Cl, −0.71 eV for H and −1.03 eV for N), so, of the growths that its competing phases allow, the one that needs the least of those gases is taken, whether or not it is the best. These energies put the crystal 222 meV per atom above its competing phases of other formulas, so it is taken as level with them, which narrows the chemical potentials' range or fixes them.", "At a charge of +1 the defect can capture an electron from the conduction-band bottom, which frees 2.85 eV. Its luminescence isn't settled, since with the atoms held the charge of 0 didn't stay on the defect, so these numbers are only for information. The atoms then rearrange, by 14.8 amu^½ Å in mass-weighted distance, and give 1.91 eV to phonons, so the emission peaks at 0.94 eV. Of that relaxation, 0.11 eV is the correction for the cell's size, mostly for the ions' polarisation beyond it. The motion and its forces are only those within the cell. An atom moves by 1.5 Å or more, so that distance is too long if a like site lies nearer. By the forces that set off that motion, the phonons' mean energy is 21 meV, and so the Huang–Rhys factor is 92. That makes the band 0.47 eV wide at half its height in the cold, and 0.76 eV at 300 K. The two states' parabolas cross 0.12 eV up, which is the classical barrier to capture without light. Any error in HSE06's gap passes into these energies.", "A separate search, for the crystal's doping limits, found this defect lower, with a formation energy at the valence-band top of 5.20 eV at a charge of −1, though perhaps on another site. So a stable charge or a level may be missing or wrong here.", "No growth is in equilibrium with so unstable a crystal. Its own atoms' chemical potentials are on average 0.22 eV higher than those that are used, and one element's may be many times that, which would shift the formation energies, but not the levels.", "Only the nearest neighbours are listed, so longer bonds may be left out. HSE06 often makes so wide a gap too narrow, by a few tenths of an eV or, in the widest, by over 2 eV, so levels may lie further from one edge or both than is given, and one just inside the true gap may be missed. The edges' error also passes into the formation energies of charged states, and of those with a shallow or localised carrier."], "on_the_method": {"known_error": "This sort of defect wasn't checked systematically, but donors' levels deeper than 0.1 eV were 0.4 eV from measured ones on average, and anion vacancies' 0.6 eV; formation energies were 0.5 eV off for Schottky and Frenkel pairs, nearly all in halides, and a like calculation of neutral oxygen vacancies was 0.8 eV off."}}, "run_times": {"this_property": ["Our DFT code, r²SCAN single point, 2 runs (70 atoms): 16 s (16 k-points) and 32 s (60 k-points) on 16 vCPUs (AMD EPYC).", "Our DFT code, r²SCAN single point with band energies, 3 runs (70 atoms, 16 k-points): from 22 s (bands at 17 k-points) to 91 s (bands at 68 k-points) on 16 vCPUs (AMD EPYC), summing to 2.5 min.", "Our DFT code, HSE06 single point with band energies (70 atoms, 8 k-points, bands at 2 k-points): 3.0 min on 32 vCPUs (Intel Xeon).", "Our DFT code, r²SCAN single point with band energies (70 atoms, 36 k-points, bands at 4 k-points): 28 s on 16 vCPUs (Intel Xeon).", "Our DFT code, r²SCAN DFPT Γ-point phonons, permittivity and Born charges with their ground state (70 atoms, 16 k-points, further k-points of its own for the field's response): 6.4 min on 16 vCPUs (Intel Xeon).", "pydefect, finite-size charge corrections, 11 runs: 2 to 3 s each on 4 vCPUs, summing to 25 s.", "Its runs, timed or not, include those on the perfect crystal, and any on an element, but not those behind its hull of competing phases."]}}